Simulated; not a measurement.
{"property": "XPS core-level shifts at a defect", "host": "monoclinic HfO₂", "formula": "HfO2", "space_group": "P2_1/c", "defect": "Mg on a site of Hf next to a vacancy of O", "symbol": "Mg_Hf–v_O(0)", "charge": 0, "series": ["Core-level shifts of Mg in monoclinic HfO₂", "Core-level shifts of the host's atoms around a guest on a site of Hf next to a vacancy of O in monoclinic HfO₂"], "method": "Every value is calculated by DFT, and not measured, in the plane-wave PAW program VASP 6.6.1. The cell has 144 sites, on a lattice from r²SCAN in our DFT code, with one mean-value k-point, a cutoff of 410 eV and the PAW files Hf_sv_GW, Mg_GW and O. The start is the lowest state of this charge in an earlier search of many sites, shapes and spins, in r²SCAN and HSE06. Its relaxation is in the meta-GGA r²SCAN, as a closed shell. That state's bonds, charges and core levels are used to choose at most three atoms, within 5.5 Å of the defect. On that structure, r²SCAN, the screened hybrid HSE06 and the GGA PBEsol give each one's binding energy as the difference of two total energies (ΔSCF), without and with a whole core hole. Its electron leaves the cell, the valence electrons relax, and the atoms and the other core electrons are held. The hole has no spin, and there is no spin–orbit coupling. Such an energy holds a constant of the PAW file, so only its shift is given, from a reference in the same supercell. Our own code aligns each cell with the perfect one by its far atoms' core levels, and takes out the potential of a charged defect's images, as Kumagai and Oba's point charges (Phys. Rev. B 89, 195205) in the crystal's calculated static permittivity. Bader charges are from critic2, with the smooth valence density summed in the whole density's basins, so they can differ from all-electron ones. The warm-ups start from neutral atoms' density, which in a charged cell draws a harmless warning from VASP's mixer (BRMIX).", "definitions": "A positive shift is to a higher binding energy. It's that between two peaks of one sample, with one Fermi level, in the limit of few defects. A defect that moves the Fermi level also moves all the peaks together, which isn't counted. A charged defect's own potential is counted, with no screening by free carriers or by a nearby defect of the other sign. The initial-state part is from the Kohn–Sham core level in the ground state, and the screening part is the rest, which is negative where the electrons screen the hole better than at the reference. The final state is the one that an SCF with a closed shell reached, and there are no satellites, widths or intensities. Few atoms lie beside a dilute defect, so a shift doesn't show that its peak could be seen. A small v is a vacancy.", "lab_check": "This method missed its lab check, whose mark was a mean miss of 25%. On 36 shifts of a host's atom with one or two known bonds changed, r²SCAN's mean miss was 0.63 eV, or 56% of the measured shifts' mean size (59% in HSE06 and 52% in PBEsol). Of the 34 that were measured at 0.3 eV or more, it gave 33 the right sign and 1 almost no shift, but it gave the smaller shift of Si–H in silicon the wrong sign. All are lines of O, C, Si, Ge or As, so no metal's line was checked, and none was measured at a lone defect in a bulk crystal. They are of the same bond at a surface, at an interface or in a film, where its strain, screening and charge differ. Our shift was too large in 13 of the 14 where our defect was charged (mostly O–H), and too small in 15 of the 22 where it was neutral. On 6 shifts between two forms of a guest, mostly in heavily doped or implanted samples, r²SCAN's mean miss was 2.55 eV (89%), with every sign right. Most of that miss is from two shifts in SiO₂ between forms of opposite charge, which it made about 2.5 times too large.", "known_error": "In our tests in r²SCAN, a cell about twice as large moved 35 shifts at 16 charged defects by a mean 0.02 eV (1.5% of their mean size) and at most 0.08, and 12 shifts at 6 neutral ones by a mean 0.04 eV (6%) and at most 0.15, at a deep defect in silicon. A cutoff of 600 eV with harder PAW files for the light elements moved 20 shifts by a mean 0.01 eV (0.7%). Like atoms' core levels in the perfect cells differ by up to 0.04 eV, and mostly by under 0.01, so a shift of under 0.1 eV means little. Searching 61 defects again, with three times the random moves, found a lower state at 7 of their 183 stable charges (4%).", "notes": ["In our test on one pair of gas molecules, the frozen core of this PAW file for Mg made the Mg 2p shift 13% larger than all-electron ΔSCF's in PySCF.", "In our tests on a few gas molecules, this PAW file for Hf, with its frozen core, made Hf 4f shifts from the HfO₂ molecule's line about 0.3 eV (19%) larger than all-electron ΔSCF's in PySCF."], "lines": [{"line": "Mg 2p", "atom": "Mg1", "which": "the defect's own Mg", "neighbours_in_r²SCAN": "6 O at 2.05 to 2.28 Å", "Bader_charge_in_r²SCAN_e": 1.7, "against": "the line of Mg_Hf(-2) in the same crystal", "shift_eV": {"r²SCAN": 0.64, "HSE06": 0.66, "PBEsol": 0.62}, "agreement_between_methods": "The three methods agree on the sign. They span 0.04 eV, or 6% of their mean size.", "parts_in_r²SCAN_eV": {"initial_state": 0.68, "screening": -0.04}, "alignment_and_images_included_in_r²SCAN_eV": 0.33, "reference_sites_in_r²SCAN": [{"neighbours": "7 O at 2.01 to 2.49 Å", "Bader_charge_e": 1.71}]}, {"line": "O 1s", "atom": "O2", "which": "the O whose bonds the defect changes most, or one of several such, which is on or near a site of its own, 2.1 Å from the nearest part of the defect", "neighbours_in_r²SCAN": "2 Hf at 2.01 to 2.09 Å and 1 Mg at 2.05 Å", "Bader_charge_in_r²SCAN_e": -1.34, "against": "the line of O on the same kind of site in the perfect crystal", "shift_eV": {"r²SCAN": -0.57, "HSE06": -0.6, "PBEsol": -0.56}, "shift_from_the_mean_line_of_all_its_sites_eV": {"r²SCAN": -0.82, "HSE06": -0.86, "PBEsol": -0.8}, "agreement_between_methods": "The three methods agree on the sign. They span 0.04 eV, or 7% of their mean size.", "parts_in_r²SCAN_eV": {"initial_state": -0.58, "screening": 0.01}, "alignment_and_images_included_in_r²SCAN_eV": -0.14, "reference_sites_in_r²SCAN": [{"share": 0.5, "neighbours": "4 Hf at 2.14 to 2.25 Å", "Bader_charge_e": -1.35, "shift_from_the_mean_eV": 0.24}, {"is_this_atom's": true, "share": 0.5, "neighbours": "3 Hf at 2.04 to 2.14 Å", "Bader_charge_e": -1.29, "shift_from_the_mean_eV": -0.24}]}, {"line": "Hf 4f", "atom": "Hf8", "which": "the Hf whose bonds the defect changes most, or one of several such, which is on or near a site of its own, 2.3 Å from the nearest part of the defect", "neighbours_in_r²SCAN": "6 O at 2.02 to 2.15 Å", "Bader_charge_in_r²SCAN_e": 2.6, "against": "the line of Hf in the perfect crystal", "shift_eV": {"r²SCAN": 0.25, "HSE06": 0.27, "PBEsol": 0.24}, "agreement_between_methods": "The three methods agree on the sign. They span 0.03 eV, or 12% of their mean size.", "parts_in_r²SCAN_eV": {"initial_state": 0.23, "screening": 0.02}, "alignment_and_images_included_in_r²SCAN_eV": -0.14, "reference_sites_in_r²SCAN": [{"neighbours": "7 O at 2.04 to 2.25 Å", "Bader_charge_e": 2.65}]}], "structure_in_r²SCAN": {"shape": "One Mg lies on a 7-fold site of Hf, with 6 O at 2.05 to 2.28 Å. A 3-fold site of O is empty, 2.29 Å from the Mg. The empty site of O is of kind 2 of 2, which has 3 Hf at 2.04 to 2.14 Å in the perfect crystal.", "largest_force_eV_per_Å": 0.03, "triplet_above_the_closed_shell_at_this_structure_and_k_point_eV": 4.54, "nearest_and_most_shifted_atoms": {"columns": "atom, x, y and z (Å from the defect's middle), Bader charge (e), and initial-state shift (eV; Hf 4f, Mg 2p and O 1s) from its own site in the perfect crystal, or for one of the defect's own atoms from its reference", "rows": ["Mg1 -0.966 0.592 -0.150 +1.70 +0.68", "O2 0.434 1.911 -0.874 -1.34 -0.58", "O3 -2.402 1.641 0.897 -1.39 -0.51", "O4 0.005 1.068 1.679 -1.33 -0.16", "O5 -1.423 -0.963 -1.533 -1.38 -0.46", "O6 2.904 -1.027 0.940 -1.38 +0.56", "O7 -1.977 1.591 -1.799 -1.37 -0.51", "Hf8 2.252 -2.270 -0.656 +2.60 +0.23", "O9 -1.867 -1.093 1.086 -1.36 -0.39", "Hf10 1.691 0.171 2.177 +2.60 +0.01", "O11 1.342 -1.326 -2.285 -1.31 +0.27", "O12 0.406 -3.075 -0.732 -1.31 +0.23", "O13 0.547 -1.443 2.709 -1.31 +0.03", "O14 2.757 1.603 0.878 -1.36 +0.04", "Hf15 -2.965 3.053 -0.548 +2.65 -0.20", "Hf16 -1.174 2.588 2.441 +2.65 +0.03", "Hf17 3.901 -2.552 2.494 +2.65 +0.32", "O18 3.226 -3.667 -1.766 -1.33 +0.49"]}, "references": {"Mg_Hf(-2)": "One Mg lies on a 7-fold site of Hf, with 7 O at 2.01 to 2.49 Å."}, "primitive_cell_Å": ["5.1136 0.0000 -0.0068", "0.0000 5.1816 0.0000", "-0.8647 0.0000 5.2237"], "supercell_matrix": [[-1, 2, -1], [1, 2, 1], [2, -1, -1]], "nearest_image_Å": 12.4}, "run_times": ["r²SCAN relaxation in VASP, with core levels and a triplet's single point, 2 runs (143 to 144 atoms): 634 to 708 s each on 16 vCPUs (AMD EPYC).", "r²SCAN relaxation of the perfect cell in VASP, with core levels and Bader charges (144 atoms): 341 s on 16 vCPUs (AMD EPYC).", "r²SCAN single point in VASP, and its Bader charges in critic2, 3 runs (143 to 144 atoms): 211 to 359 s each on 16 vCPUs (AMD EPYC).", "r²SCAN single points without a core hole and with each, in VASP, from a semilocal warm-up, 4 runs (143 to 144 atoms): 500 to 1,435 s each on 16 vCPUs (AMD EPYC).", "HSE06 single point without a core hole, in VASP, from a semilocal warm-up, 3 runs (143 to 144 atoms): 1,096 to 2,160 s each on 16 vCPUs (AMD EPYC, Intel Xeon).", "HSE06 single point with a core hole, in VASP, from a semilocal warm-up, 7 runs (143 to 144 atoms): 1,254 to 2,140 s each on 16 vCPUs (AMD EPYC, Intel Xeon).", "PBEsol single points without a core hole and with each, in VASP, from a semilocal warm-up, 4 runs (143 to 144 atoms): 219 to 549 s each on 16 vCPUs (AMD EPYC).", "PBEsol single point without a core hole, in VASP, from a semilocal warm-up (144 atoms): 222 s on 16 vCPUs (AMD EPYC)."]}